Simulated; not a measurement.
{"material": "amorphous Si₀.₇Al₀.₃O₁.₁₃N₀.₄₈ on GaN", "family": "amorphous insulators on GaN and silicon carbide", "design": {"channel": "GaN", "host": "Si", "guest": "Al", "share": 0.3, "nitrogen": 0.3}, "what": "one periodic stack of amorphous Si₀.₇Al₀.₃O₁.₁₃N₀.₄₈ and GaN(0001), with two interfaces", "formula": "Al15Ga120H18N147O61Si35", "method": "Quenched from the melt with the learned potential PET-MAD, and partly relaxed in r²SCAN with the channel's inner planes held. The barriers use this stack's line-up, HSE06 edges for the channel, and dielectric-dependent PBE0 edges for the vibrating glass. The channel is two mirrored halves, whose backs are capped with hydrogen and face each other across a gap.", "check_against_measurements": {"summary": "Barriers for holes were compared with 18 photoemission values from three groups, mostly of simple oxides on GaN. A change of insulator within one group's values was 0.63 eV off, against 1.03 eV for predicting no change, but among the metal oxides alone it was hardly better than predicting no change. Barriers for electrons failed the same check (1.6 eV off, no better than no change), and oxynitrides, the interface's own dipole and the other properties are unchecked.", "properties": {"barrier for holes": {"bar": "missed, with an error in a change of 0.63 eV, where 0.5 was allowed and predicting no change gives 1.03", "least_change_taken_as_resolved": "0.65 eV"}}, "failed": {"barrier for electrons": "an error in a change of 1.63 eV, against a bar of 0.50 and 1.60 for predicting no change"}}, "known_limit": "Against 12 measured cases on GaN and SiC, ten of this method's conduction edges were within about 0.8 eV, as often high as low. MgO's was about 3 eV too low, and that of an oxide of Al and Ti 1.5 eV too high. So a change in the barrier for electrons between insulators was no better than predicting none.", "caveats": ["By our own rule, a cell is partly crystallised if its cations' strongest Bragg peak is over half a perfect crystal's. Glassy ones have 0.15 to 0.4 of it, and some lie between.", "The hybrid's gaps of these glasses can miss those of real films by about 2 eV either way. Silica's is 9.9 eV against a measured 8.9 (Afanas'ev and Stesmans, 2000), and MgO's barriers on GaN are 2.3 eV for holes and 0.1 for electrons, against a measured 1.2 and 2.8 (Supardan and colleagues, 2019)."], "against_photoemission": "This very pair wasn't compared. In the check's SiO₂ on GaN, the barrier for holes is within 0.1 eV of the median of 2 series of measurements (whose values span 1.2 eV). Nitrogen moves the valence edge, and this design may miss by another amount.", "quench_ps": 13.8, "partly_crystallised": false, "strongest_bragg_peak_of_the_cations": 0.17, "barriers_ev": {"electrons": 3.764, "holes": -0.318}, "r2scan_gap_at_one_k_point_ev": 0.077, "largest_force_left_ev_angstrom": 0.073, "structure_from_learned_potential": {"lattice_angstrom": [[9.567, 5.524, 0.0], [-9.567, 5.524, 0.0], [0.0, 0.0, 46.847]], "sites_fractional": [["Ga", 0.9855, 0.4953, 0.6023], ["Ga", 0.1592, 0.8366, 0.5966], ["Ga", 0.9929, 0.0004, 0.5969], ["Ga", 0.1697, 0.3452, 0.6031], ["Ga", 0.3316, 0.6726, 0.5924], ["Ga", 0.3304, 0.168, 0.597], ["Ga", 0.4973, 0.4999, 0.5989], ["Ga", 0.6598, 0.8292, 0.5981], ["Ga", 0.485, 0.0009, 0.5971], ["Ga", 0.6646, 0.3372, 0.6002], ["Ga", 0.8262, 0.6699, 0.5989], ["Ga", 0.8193, 0.159, 0.6004], ["N", 0.1581, 0.6647, 0.5875], ["N", 0.3221, 0.001, 0.5825], ["N", 0.1619, 0.1727, 0.5878], ["N", 0.3303, 0.5036, 0.5852], ["N", 0.4977, 0.8378, 0.5836], ["N", 0.4956, 0.3336, 0.5846], ["N", 0.6575, 0.6647, 0.5838], ["N", 0.8266, 0.9967, 0.5848], ["N", 0.6593, 0.1664, 0.5853], ["N", 0.8302, 0.5046, 0.585], ["N", 0.9953, 0.8368, 0.5837], ["N", 0.9947, 0.3305, 0.5886], ["Ga", 0.1633, 0.6656, 0.5433], ["Ga", 0.3325, 0.0005, 0.542], ["Ga", 0.1664, 0.1681, 0.544], ["Ga", 0.3334, 0.4986, 0.543], ["Ga", 0.5015, 0.8351, 0.5422], ["Ga", 0.5008, 0.3338, 0.5434], ["Ga", 0.6659, 0.6662, 0.5431], ["Ga", 0.8322, 0.9996, 0.5431], ["Ga", 0.6664, 0.1676, 0.5438], ["Ga", 0.8327, 0.5004, 0.5439], ["Ga", 0.9985, 0.8333, 0.5426], ["Ga", 0.9995, 0.3329, 0.5452], ["N", 0.0, 0.5, 0.5298], ["N", 0.1667, 0.8333, 0.5298], ["N", 0.0, 0.0, 0.5298], ["N", 0.1667, 0.3333, 0.5298], ["N", 0.3333, 0.6667, 0.5298], ["N", 0.3333, 0.1667, 0.5298], ["N", 0.5, 0.5, 0.5298], ["N", 0.6667, 0.8333, 0.5298], ["N", 0.5, 0.0, 0.5298], ["N", 0.6667, 0.3333, 0.5298], ["N", 0.8333, 0.6667, 0.5298], ["N", 0.8333, 0.1667, 0.5298], ["Ga", 0.0, 0.5, 0.488], ["Ga", 0.1667, 0.8333, 0.488], ["Ga", 0.0, 0.0, 0.488], ["Ga", 0.1667, 0.3333, 0.488], ["Ga", 0.3333, 0.6667, 0.488], ["Ga", 0.3333, 0.1667, 0.488], ["Ga", 0.5, 0.5, 0.488], ["Ga", 0.6667, 0.8333, 0.488], ["Ga", 0.5, 0.0, 0.488], ["Ga", 0.6667, 0.3333, 0.488], ["Ga", 0.8333, 0.6667, 0.488], ["Ga", 0.8333, 0.1667, 0.488], ["N", 0.1667, 0.6667, 0.4744], ["N", 0.3333, 1.0, 0.4744], ["N", 0.1667, 0.1667, 0.4744], ["N", 0.3333, 0.5, 0.4744], ["N", 0.5, 0.8333, 0.4744], ["N", 0.5, 0.3333, 0.4744], ["N", 0.6667, 0.6667, 0.4744], ["N", 0.8333, 1.0, 0.4744], ["N", 0.6667, 0.1667, 0.4744], ["N", 0.8333, 0.5, 0.4744], ["N", 0.0, 0.8333, 0.4744], ["N", 1.0, 0.3333, 0.4744], ["Ga", 0.1667, 0.6667, 0.4326], ["Ga", 0.3333, 1.0, 0.4326], ["Ga", 0.1667, 0.1667, 0.4326], ["Ga", 0.3333, 0.5, 0.4326], ["Ga", 0.5, 0.8333, 0.4326], ["Ga", 0.5, 0.3333, 0.4326], ["Ga", 0.6667, 0.6667, 0.4326], ["Ga", 0.8333, 1.0, 0.4326], ["Ga", 0.6667, 0.1667, 0.4326], ["Ga", 0.8333, 0.5, 0.4326], ["Ga", 0.0, 0.8333, 0.4326], ["Ga", 1.0, 0.3333, 0.4326], ["N", 0.0, 0.5, 0.4189], ["N", 0.1667, 0.8333, 0.4189], ["N", 0.0, 0.0, 0.4189], ["N", 0.1667, 0.3333, 0.4189], ["N", 0.3333, 0.6667, 0.4189], ["N", 0.3333, 0.1667, 0.4189], ["N", 0.5, 0.5, 0.4189], ["N", 0.6667, 0.8333, 0.4189], ["N", 0.5, 0.0, 0.4189], ["N", 0.6667, 0.3333, 0.4189], ["N", 0.8333, 0.6667, 0.4189], ["N", 0.8333, 0.1667, 0.4189], ["Ga", 0.0, 0.5, 0.3772], ["Ga", 0.1667, 0.8333, 0.3772], ["Ga", 0.0, 0.0, 0.3772], ["Ga", 0.1667, 0.3333, 0.3772], ["Ga", 0.3333, 0.6667, 0.3772], ["Ga", 0.3333, 0.1667, 0.3772], ["Ga", 0.5, 0.5, 0.3772], ["Ga", 0.6667, 0.8333, 0.3772], ["Ga", 0.5, 0.0, 0.3772], ["Ga", 0.6667, 0.3333, 0.3772], ["Ga", 0.8333, 0.6667, 0.3772], ["Ga", 0.8333, 0.1667, 0.3772], ["N", 0.1667, 0.6667, 0.3635], ["N", 0.3333, 1.0, 0.3635], ["N", 0.1667, 0.1667, 0.3635], ["N", 0.3333, 0.5, 0.3635], ["N", 0.5, 0.8333, 0.3635], ["N", 0.5, 0.3333, 0.3635], ["N", 0.6667, 0.6667, 0.3635], ["N", 0.8333, 1.0, 0.3635], ["N", 0.6667, 0.1667, 0.3635], ["N", 0.8333, 0.5, 0.3635], ["N", 0.0, 0.8333, 0.3635], ["N", 1.0, 0.3333, 0.3635], ["H", 0.3333, 1.0, 0.3417], ["H", 0.1667, 0.1667, 0.3417], ["H", 0.3333, 0.5, 0.3417], ["H", 0.5, 0.8333, 0.3417], ["H", 0.6667, 0.6667, 0.3417], ["H", 0.6667, 0.1667, 0.3417], ["H", 0.8333, 0.5, 0.3417], ["H", 0.0, 0.8333, 0.3417], ["H", 1.0, 0.3333, 0.3417], ["Ga", 0.0086, 0.4991, 0.9982], ["Ga", 0.1761, 0.848, 0.9992], ["Ga", 0.9973, 0.0023, 0.0002], ["Ga", 0.1752, 0.3387, 0.002], ["Ga", 0.3385, 0.6731, 0.9998], ["Ga", 0.3389, 0.1722, 0.0019], ["Ga", 0.5094, 0.5069, 0.0023], ["Ga", 0.6665, 0.8337, 0.0034], ["Ga", 0.4998, 0.0082, 0.0002], ["Ga", 0.6724, 0.3454, 0.0042], ["Ga", 0.8428, 0.6763, 0.998], ["Ga", 0.8331, 0.1694, 0.0032], ["N", 0.1704, 0.6731, 0.0112], ["N", 0.3367, 0.0068, 0.0163], ["N", 0.1646, 0.1668, 0.0131], ["N", 0.3397, 0.5068, 0.0141], ["N", 0.5007, 0.8401, 0.014], ["N", 0.5038, 0.3402, 0.0158], ["N", 0.6754, 0.6699, 0.0152], ["N", 0.8344, 0.0024, 0.0142], ["N", 0.6707, 0.1752, 0.0148], ["N", 0.8474, 0.511, 0.0131], ["N", 0.0043, 0.8408, 0.0124], ["N", 0.0049, 0.3333, 0.0142], ["Ga", 0.1671, 0.6679, 0.0545], ["Ga", 0.3338, 0.0004, 0.0564], ["Ga", 0.1663, 0.1661, 0.0557], ["Ga", 0.3346, 0.5014, 0.056], ["Ga", 0.4994, 0.8344, 0.0557], ["Ga", 0.5, 0.3338, 0.0568], ["Ga", 0.6683, 0.6664, 0.0563], ["Ga", 0.8339, 0.0002, 0.0563], ["Ga", 0.666, 0.1667, 0.0563], ["Ga", 0.8366, 0.5028, 0.0553], ["Ga", 0.0005, 0.8338, 0.055], ["Ga", 0.0006, 0.3339, 0.056], ["N", 0.0, 0.5, 0.0691], ["N", 0.1667, 0.8333, 0.0691], ["N", 0.0, 0.0, 0.0691], ["N", 0.1667, 0.3333, 0.0691], ["N", 0.3333, 0.6667, 0.0691], ["N", 0.3333, 0.1667, 0.0691], ["N", 0.5, 0.5, 0.0691], ["N", 0.6667, 0.8333, 0.0691], ["N", 0.5, 0.0, 0.0691], ["N", 0.6667, 0.3333, 0.0691], ["N", 0.8333, 0.6667, 0.0691], ["N", 0.8333, 0.1667, 0.0691], ["Ga", 0.0, 0.5, 0.1109], ["Ga", 0.1667, 0.8333, 0.1109], ["Ga", 0.0, 0.0, 0.1109], ["Ga", 0.1667, 0.3333, 0.1109], ["Ga", 0.3333, 0.6667, 0.1109], ["Ga", 0.3333, 0.1667, 0.1109], ["Ga", 0.5, 0.5, 0.1109], ["Ga", 0.6667, 0.8333, 0.1109], ["Ga", 0.5, 0.0, 0.1109], ["Ga", 0.6667, 0.3333, 0.1109], ["Ga", 0.8333, 0.6667, 0.1109], ["Ga", 0.8333, 0.1667, 0.1109], ["N", 0.1667, 0.6667, 0.1245], ["N", 0.3333, 1.0, 0.1245], ["N", 0.1667, 0.1667, 0.1245], ["N", 0.3333, 0.5, 0.1245], ["N", 0.5, 0.8333, 0.1245], ["N", 0.5, 0.3333, 0.1245], ["N", 0.6667, 0.6667, 0.1245], ["N", 0.8333, 1.0, 0.1245], ["N", 0.6667, 0.1667, 0.1245], ["N", 0.8333, 0.5, 0.1245], ["N", 0.0, 0.8333, 0.1245], ["N", 1.0, 0.3333, 0.1245], ["Ga", 0.1667, 0.6667, 0.1663], ["Ga", 0.3333, 1.0, 0.1663], ["Ga", 0.1667, 0.1667, 0.1663], ["Ga", 0.3333, 0.5, 0.1663], ["Ga", 0.5, 0.8333, 0.1663], ["Ga", 0.5, 0.3333, 0.1663], ["Ga", 0.6667, 0.6667, 0.1663], ["Ga", 0.8333, 1.0, 0.1663], ["Ga", 0.6667, 0.1667, 0.1663], ["Ga", 0.8333, 0.5, 0.1663], ["Ga", 0.0, 0.8333, 0.1663], ["Ga", 1.0, 0.3333, 0.1663], ["N", 0.0, 0.5, 0.18], ["N", 0.1667, 0.8333, 0.18], ["N", 0.0, 0.0, 0.18], ["N", 0.1667, 0.3333, 0.18], ["N", 0.3333, 0.6667, 0.18], ["N", 0.3333, 0.1667, 0.18], ["N", 0.5, 0.5, 0.18], ["N", 0.6667, 0.8333, 0.18], ["N", 0.5, 0.0, 0.18], ["N", 0.6667, 0.3333, 0.18], ["N", 0.8333, 0.6667, 0.18], ["N", 0.8333, 0.1667, 0.18], ["Ga", 0.0, 0.5, 0.2218], ["Ga", 0.1667, 0.8333, 0.2218], ["Ga", 0.0, 0.0, 0.2218], ["Ga", 0.1667, 0.3333, 0.2218], ["Ga", 0.3333, 0.6667, 0.2218], ["Ga", 0.3333, 0.1667, 0.2218], ["Ga", 0.5, 0.5, 0.2218], ["Ga", 0.6667, 0.8333, 0.2218], ["Ga", 0.5, 0.0, 0.2218], ["Ga", 0.6667, 0.3333, 0.2218], ["Ga", 0.8333, 0.6667, 0.2218], ["Ga", 0.8333, 0.1667, 0.2218], ["N", 0.1667, 0.6667, 0.2354], ["N", 0.3333, 1.0, 0.2354], ["N", 0.1667, 0.1667, 0.2354], ["N", 0.3333, 0.5, 0.2354], ["N", 0.5, 0.8333, 0.2354], ["N", 0.5, 0.3333, 0.2354], ["N", 0.6667, 0.6667, 0.2354], ["N", 0.8333, 1.0, 0.2354], ["N", 0.6667, 0.1667, 0.2354], ["N", 0.8333, 0.5, 0.2354], ["N", 0.0, 0.8333, 0.2354], ["N", 1.0, 0.3333, 0.2354], ["H", 0.3333, 1.0, 0.2572], ["H", 0.1667, 0.1667, 0.2572], ["H", 0.3333, 0.5, 0.2572], ["H", 0.5, 0.8333, 0.2572], ["H", 0.6667, 0.6667, 0.2572], ["H", 0.6667, 0.1667, 0.2572], ["H", 0.8333, 0.5, 0.2572], ["H", 0.0, 0.8333, 0.2572], ["H", 1.0, 0.3333, 0.2572], ["N", 0.0419, 0.0833, 0.7706], ["N", 0.7327, 0.671, 0.8354], ["Al", 0.6601, 0.1933, 0.9499], ["O", 0.9801, 0.3761, 0.8426], ["Si", 0.6799, 0.3456, 0.8952], ["Al", 0.375, 0.8447, 0.7715], ["O", 0.7459, 0.9958, 0.9165], ["O", 0.943, 0.1613, 0.6874], ["O", 0.1863, 0.8923, 0.8744], ["O", 0.0432, 0.4529, 0.962], ["Al", 0.1457, 0.8508, 0.7055], ["Si", 0.6614, 0.8382, 0.9005], ["Si", 0.9235, 0.29, 0.7012], ["O", 0.3547, 0.154, 0.6371], ["N", 0.5226, 0.509, 0.9586], ["Si", 0.6193, 0.1676, 0.6916], ["O", 0.2364, 0.5112, 0.8278], ["Si", 0.1114, 0.3903, 0.9405], ["Si", 0.896, 0.307, 0.7683], ["Si", 0.3359, 0.5464, 0.7564], ["N", 0.3327, 0.6667, 0.7793], ["Si", 0.6936, 0.5158, 0.9469], ["N", 0.4953, 0.0544, 0.9623], ["Al", 0.2187, 0.2288, 0.7847], ["Al", 0.3639, 0.0876, 0.7938], ["Si", 0.6461, 0.0722, 0.7963], ["O", 0.9402, 0.898, 0.8617], ["Si", 0.8991, 0.0894, 0.6569], ["N", 0.5655, 0.9992, 0.6843], ["N", 0.0938, 0.2338, 0.8174], ["N", 0.6618, 0.3456, 0.6396], ["N", 0.7812, 0.6068, 0.7359], ["Si", 0.3468, 0.0476, 0.9497], ["Si", 0.523, 0.6703, 0.949], ["O", 0.2247, 0.3582, 0.9606], ["O", 0.1718, 0.7125, 0.698], ["O", 0.9167, 0.271, 0.7357], ["O", 0.9499, 0.4766, 0.6406], ["Al", 0.3679, 0.2121, 0.8918], ["O", 0.4625, 0.9463, 0.8767], ["N", 0.6088, 0.4685, 0.7931], ["O", 0.2123, 0.5035, 0.9175], ["O", 0.6045, 0.8016, 0.6378], ["Si", 0.5371, 0.9043, 0.851], ["O", 0.6104, 0.1207, 0.7274], ["O", 0.8435, 0.9537, 0.8169], ["Si", 0.5637, 0.5365, 0.8224], ["Si", 0.6754, 0.3617, 0.7968], ["Al", 0.5914, 0.5016, 0.7518], ["O", 0.237, 0.5464, 0.7309], ["O", 0.7573, 0.7743, 0.9128], ["O", 0.9267, 0.6517, 0.7853], ["O", 0.0534, 0.4391, 0.6935], ["O", 0.6883, 0.3761, 0.9641], ["Si", 0.8065, 0.6554, 0.7008], ["Al", 0.6542, 0.6746, 0.6511], ["N", 0.8255, 0.1571, 0.7891], ["Si", 0.865, 0.0864, 0.9392], ["N", 0.6746, 0.6836, 0.6904], ["Si", 0.5132, 0.9353, 0.7174], ["O", 0.8123, 0.5374, 0.6811], ["N", 0.4876, 0.5776, 0.7397], ["N", 0.6633, 0.8621, 0.8647], ["Al", 0.2593, 0.2568, 0.8411], ["O", 0.4078, 0.7734, 0.8359], ["O", 0.5348, 0.2717, 0.8787], ["O", 0.0288, 0.9117, 0.9134], ["O", 0.2847, 0.3994, 0.7731], ["O", 0.6458, 0.798, 0.9654], ["Si", 0.36, 0.4604, 0.6606], ["N", 0.7737, 0.0902, 0.6388], ["N", 0.504, 0.4965, 0.6395], ["O", 0.5059, 0.2188, 0.6859], ["O", 0.762, 0.3998, 0.8263], ["O", 0.2035, 0.9197, 0.9632], ["N", 0.7855, 0.2915, 0.6855], ["O", 0.6229, 0.0375, 0.8305], ["N", 0.7859, 0.3833, 0.7668], ["O", 0.2667, 0.9809, 0.6823], ["Al", 0.6011, 0.2423, 0.75], ["O", 0.9172, 0.9779, 0.9548], ["O", 0.9785, 0.6223, 0.8426], ["Si", 0.3147, 0.9037, 0.8934], ["O", 0.4047, 0.5935, 0.6824], ["O", 0.148, 0.8854, 0.6356], ["N", 0.2736, 0.7801, 0.917], ["N", 0.3514, 0.1992, 0.9622], ["O", 0.5611, 0.9407, 0.7764], ["O", 0.4353, 0.4176, 0.8423], ["O", 0.5078, 0.6372, 0.8114], ["Al", 0.3767, 0.2473, 0.7105], ["Si", 0.8088, 0.4198, 0.6596], ["Si", 0.3267, 0.6718, 0.9217], ["N", 0.8331, 0.6797, 0.9567], ["Si", 0.8971, 0.458, 0.8481], ["O", 0.7915, 0.1439, 0.9631], ["O", 0.8268, 0.4198, 0.8789], ["O", 0.1971, 0.1474, 0.7182], ["Si", 0.3121, 0.9916, 0.6495], ["N", 0.5687, 0.1829, 0.7901], ["O", 0.2165, 0.3954, 0.6419], ["Al", 0.5823, 0.9465, 0.6492], ["O", 0.3499, 0.0551, 0.9139], ["O", 0.3093, 0.9158, 0.7953], ["N", 0.8242, 0.7276, 0.6356], ["O", 0.0135, 0.5677, 0.7391], ["Si", 0.1367, 0.0465, 0.7461], ["O", 0.3725, 0.3399, 0.6794], ["N", 0.427, 0.9482, 0.635], ["Si", 0.886, 0.569, 0.7555], ["Si", 0.5303, 0.6642, 0.7082], ["Si", 0.3678, 0.6474, 0.813], ["Si", 0.3638, 0.3423, 0.9473], ["Si", 0.087, 0.3854, 0.8174], ["O", 0.9878, 0.0192, 0.6454], ["O", 0.9671, 0.7984, 0.6897], ["O", 0.0011, 0.2323, 0.9294], ["Si", 0.0889, 0.9661, 0.879], ["O", 0.0348, 0.4138, 0.7865], ["O", 0.3682, 0.6522, 0.9599], ["O", 0.3038, 0.1817, 0.8136], ["O", 0.6822, 0.4739, 0.9145], ["O", 0.6942, 0.2371, 0.9157], ["Si", 0.1243, 0.5727, 0.715], ["N", 0.5009, 0.7144, 0.9154], ["O", 0.2859, 0.1246, 0.7647], ["Si", 0.7911, 0.8436, 0.8438], ["O", 0.1011, 0.8912, 0.7383], ["N", 0.2026, 0.1394, 0.8729], ["O", 0.3671, 0.3394, 0.914], ["O", 0.5553, 0.8169, 0.7185], ["Al", 0.8735, 0.6503, 0.8193], ["Si", 0.9449, 0.0942, 0.7976], ["Al", 0.9818, 0.8476, 0.6529], ["O", 0.3738, 0.893, 0.735], ["Si", 0.8923, 0.8302, 0.9337], ["Al", 0.4968, 0.3177, 0.6544], ["N", 0.5131, 0.3259, 0.7372]]}, "structure_after_r2scan": {"lattice_angstrom": [[9.567, 5.524, 0.0], [-9.567, 5.524, 0.0], [0.0, 0.0, 46.847]], "sites_fractional": [["Ga", 0.9847, 0.491, 0.6022], ["Ga", 0.1593, 0.834, 0.5965], ["Ga", 0.9926, 0.997, 0.5982], ["Ga", 0.1701, 0.3425, 0.6032], ["Ga", 0.3331, 0.6722, 0.5941], ["Ga", 0.3303, 0.1644, 0.5973], ["Ga", 0.4968, 0.4968, 0.5992], ["Ga", 0.6612, 0.8261, 0.5986], ["Ga", 0.4857, 0.9978, 0.5971], ["Ga", 0.6641, 0.3345, 0.6004], ["Ga", 0.8267, 0.6679, 0.5989], ["Ga", 0.8181, 0.1545, 0.6004], ["N", 0.1582, 0.662, 0.5875], ["N", 0.3226, 0.9984, 0.5824], ["N", 0.1622, 0.1698, 0.5879], ["N", 0.3303, 0.5025, 0.5854], ["N", 0.4993, 0.8357, 0.5836], ["N", 0.4951, 0.3305, 0.5847], ["N", 0.6572, 0.6616, 0.5837], ["N", 0.8276, 0.9937, 0.5847], ["N", 0.6596, 0.1643, 0.5853], ["N", 0.83, 0.5018, 0.585], ["N", 0.9959, 0.8351, 0.5836], ["N", 0.9947, 0.3271, 0.5884], ["Ga", 0.1637, 0.6652, 0.5437], ["Ga", 0.3325, 0.0003, 0.5421], ["Ga", 0.1661, 0.1675, 0.5445], ["Ga", 0.3334, 0.499, 0.5435], ["Ga", 0.5015, 0.8346, 0.5425], ["Ga", 0.5006, 0.3334, 0.5436], ["Ga", 0.6657, 0.666, 0.5432], ["Ga", 0.8325, 0.9991, 0.5434], ["Ga", 0.6664, 0.1673, 0.544], ["Ga", 0.8326, 0.5003, 0.5441], ["Ga", 0.9986, 0.8335, 0.5429], ["Ga", 0.9995, 0.3322, 0.5454], ["N", 0.0, 0.5, 0.5298], ["N", 0.1667, 0.8333, 0.5298], ["N", 0.0, 0.0, 0.5298], ["N", 0.1667, 0.3333, 0.5298], ["N", 0.3333, 0.6667, 0.5298], ["N", 0.3333, 0.1667, 0.5298], ["N", 0.5, 0.5, 0.5298], ["N", 0.6667, 0.8333, 0.5298], ["N", 0.5, 0.0, 0.5298], ["N", 0.6667, 0.3333, 0.5298], ["N", 0.8333, 0.6667, 0.5298], ["N", 0.8333, 0.1667, 0.5298], ["Ga", 0.0, 0.5, 0.488], ["Ga", 0.1667, 0.8333, 0.488], ["Ga", 0.0, 0.0, 0.488], ["Ga", 0.1667, 0.3333, 0.488], ["Ga", 0.3333, 0.6667, 0.488], ["Ga", 0.3333, 0.1667, 0.488], ["Ga", 0.5, 0.5, 0.488], ["Ga", 0.6667, 0.8333, 0.488], ["Ga", 0.5, 0.0, 0.488], ["Ga", 0.6667, 0.3333, 0.488], ["Ga", 0.8333, 0.6667, 0.488], ["Ga", 0.8333, 0.1667, 0.488], ["N", 0.1667, 0.6667, 0.4744], ["N", 0.3333, 1.0, 0.4744], ["N", 0.1667, 0.1667, 0.4744], ["N", 0.3333, 0.5, 0.4744], ["N", 0.5, 0.8333, 0.4744], ["N", 0.5, 0.3333, 0.4744], ["N", 0.6667, 0.6667, 0.4744], ["N", 0.8333, 1.0, 0.4744], ["N", 0.6667, 0.1667, 0.4744], ["N", 0.8333, 0.5, 0.4744], ["N", 0.0, 0.8333, 0.4744], ["N", 1.0, 0.3333, 0.4744], ["Ga", 0.1667, 0.6667, 0.4326], ["Ga", 0.3333, 1.0, 0.4326], ["Ga", 0.1667, 0.1667, 0.4326], ["Ga", 0.3333, 0.5, 0.4326], ["Ga", 0.5, 0.8333, 0.4326], ["Ga", 0.5, 0.3333, 0.4326], ["Ga", 0.6667, 0.6667, 0.4326], ["Ga", 0.8333, 1.0, 0.4326], ["Ga", 0.6667, 0.1667, 0.4326], ["Ga", 0.8333, 0.5, 0.4326], ["Ga", 0.0, 0.8333, 0.4326], ["Ga", 1.0, 0.3333, 0.4326], ["N", 0.0, 0.5, 0.4189], ["N", 0.1667, 0.8333, 0.4189], ["N", 0.0, 0.0, 0.4189], ["N", 0.1667, 0.3333, 0.4189], ["N", 0.3333, 0.6667, 0.4189], ["N", 0.3333, 0.1667, 0.4189], ["N", 0.5, 0.5, 0.4189], ["N", 0.6667, 0.8333, 0.4189], ["N", 0.5, 0.0, 0.4189], ["N", 0.6667, 0.3333, 0.4189], ["N", 0.8333, 0.6667, 0.4189], ["N", 0.8333, 0.1667, 0.4189], ["Ga", 0.0, 0.5, 0.3772], ["Ga", 0.1667, 0.8333, 0.3772], ["Ga", 0.0, 0.0, 0.3772], ["Ga", 0.1667, 0.3333, 0.3772], ["Ga", 0.3333, 0.6667, 0.3772], ["Ga", 0.3333, 0.1667, 0.3772], ["Ga", 0.5, 0.5, 0.3772], ["Ga", 0.6667, 0.8333, 0.3772], ["Ga", 0.5, 0.0, 0.3772], ["Ga", 0.6667, 0.3333, 0.3772], ["Ga", 0.8333, 0.6667, 0.3772], ["Ga", 0.8333, 0.1667, 0.3772], ["N", 0.1667, 0.6667, 0.3635], ["N", 0.3333, 1.0, 0.3635], ["N", 0.1667, 0.1667, 0.3635], ["N", 0.3333, 0.5, 0.3635], ["N", 0.5, 0.8333, 0.3635], ["N", 0.5, 0.3333, 0.3635], ["N", 0.6667, 0.6667, 0.3635], ["N", 0.8333, 1.0, 0.3635], ["N", 0.6667, 0.1667, 0.3635], ["N", 0.8333, 0.5, 0.3635], ["N", 0.0, 0.8333, 0.3635], ["N", 1.0, 0.3333, 0.3635], ["H", 0.3333, 1.0, 0.3417], ["H", 0.1667, 0.1667, 0.3417], ["H", 0.3333, 0.5, 0.3417], ["H", 0.5, 0.8333, 0.3417], ["H", 0.6667, 0.6667, 0.3417], ["H", 0.6667, 0.1667, 0.3417], ["H", 0.8333, 0.5, 0.3417], ["H", 0.0, 0.8333, 0.3417], ["H", 1.0, 0.3333, 0.3417], ["Ga", 0.0101, 0.4954, 0.9975], ["Ga", 0.1765, 0.8442, 0.9988], ["Ga", 0.9983, 0.9989, 0.9992], ["Ga", 0.1764, 0.3359, 0.0015], ["Ga", 0.3399, 0.6694, 0.9991], ["Ga", 0.3389, 0.1683, 0.0013], ["Ga", 0.5108, 0.5036, 0.0016], ["Ga", 0.6673, 0.8304, 0.0027], ["Ga", 0.5002, 0.0044, 0.9999], ["Ga", 0.6732, 0.3414, 0.0037], ["Ga", 0.8437, 0.6724, 0.9976], ["Ga", 0.8344, 0.1656, 0.0028], ["N", 0.1717, 0.6697, 0.0108], ["N", 0.3371, 0.0039, 0.016], ["N", 0.1655, 0.1643, 0.013], ["N", 0.3411, 0.5037, 0.0138], ["N", 0.5015, 0.8365, 0.0138], ["N", 0.5046, 0.3371, 0.0155], ["N", 0.6762, 0.6667, 0.015], ["N", 0.8352, 0.999, 0.014], ["N", 0.672, 0.172, 0.0146], ["N", 0.8484, 0.5072, 0.0128], ["N", 0.0049, 0.8377, 0.0123], ["N", 0.0059, 0.33, 0.0141], ["Ga", 0.1673, 0.6674, 0.0542], ["Ga", 0.3337, 0.0002, 0.0562], ["Ga", 0.166, 0.1657, 0.0554], ["Ga", 0.3348, 0.5011, 0.0557], ["Ga", 0.4994, 0.834, 0.0555], ["Ga", 0.5, 0.3337, 0.0565], ["Ga", 0.6683, 0.666, 0.056], ["Ga", 0.834, 0.9998, 0.056], ["Ga", 0.6662, 0.1666, 0.0561], ["Ga", 0.8368, 0.5026, 0.055], ["Ga", 0.0004, 0.8336, 0.0548], ["Ga", 0.0008, 0.3335, 0.0558], ["N", 0.0, 0.5, 0.0691], ["N", 0.1667, 0.8333, 0.0691], ["N", 0.0, 0.0, 0.0691], ["N", 0.1667, 0.3333, 0.0691], ["N", 0.3333, 0.6667, 0.0691], ["N", 0.3333, 0.1667, 0.0691], ["N", 0.5, 0.5, 0.0691], ["N", 0.6667, 0.8333, 0.0691], ["N", 0.5, 0.0, 0.0691], ["N", 0.6667, 0.3333, 0.0691], ["N", 0.8333, 0.6667, 0.0691], ["N", 0.8333, 0.1667, 0.0691], ["Ga", 0.0, 0.5, 0.1109], ["Ga", 0.1667, 0.8333, 0.1109], ["Ga", 0.0, 0.0, 0.1109], ["Ga", 0.1667, 0.3333, 0.1109], ["Ga", 0.3333, 0.6667, 0.1109], ["Ga", 0.3333, 0.1667, 0.1109], ["Ga", 0.5, 0.5, 0.1109], ["Ga", 0.6667, 0.8333, 0.1109], ["Ga", 0.5, 0.0, 0.1109], ["Ga", 0.6667, 0.3333, 0.1109], ["Ga", 0.8333, 0.6667, 0.1109], ["Ga", 0.8333, 0.1667, 0.1109], ["N", 0.1667, 0.6667, 0.1245], ["N", 0.3333, 1.0, 0.1245], ["N", 0.1667, 0.1667, 0.1245], ["N", 0.3333, 0.5, 0.1245], ["N", 0.5, 0.8333, 0.1245], ["N", 0.5, 0.3333, 0.1245], ["N", 0.6667, 0.6667, 0.1245], ["N", 0.8333, 1.0, 0.1245], ["N", 0.6667, 0.1667, 0.1245], ["N", 0.8333, 0.5, 0.1245], ["N", 0.0, 0.8333, 0.1245], ["N", 1.0, 0.3333, 0.1245], ["Ga", 0.1667, 0.6667, 0.1663], ["Ga", 0.3333, 1.0, 0.1663], ["Ga", 0.1667, 0.1667, 0.1663], ["Ga", 0.3333, 0.5, 0.1663], ["Ga", 0.5, 0.8333, 0.1663], ["Ga", 0.5, 0.3333, 0.1663], ["Ga", 0.6667, 0.6667, 0.1663], ["Ga", 0.8333, 1.0, 0.1663], ["Ga", 0.6667, 0.1667, 0.1663], ["Ga", 0.8333, 0.5, 0.1663], ["Ga", 0.0, 0.8333, 0.1663], ["Ga", 1.0, 0.3333, 0.1663], ["N", 0.0, 0.5, 0.18], ["N", 0.1667, 0.8333, 0.18], ["N", 0.0, 0.0, 0.18], ["N", 0.1667, 0.3333, 0.18], ["N", 0.3333, 0.6667, 0.18], ["N", 0.3333, 0.1667, 0.18], ["N", 0.5, 0.5, 0.18], ["N", 0.6667, 0.8333, 0.18], ["N", 0.5, 0.0, 0.18], ["N", 0.6667, 0.3333, 0.18], ["N", 0.8333, 0.6667, 0.18], ["N", 0.8333, 0.1667, 0.18], ["Ga", 0.0, 0.5, 0.2218], ["Ga", 0.1667, 0.8333, 0.2218], ["Ga", 0.0, 0.0, 0.2218], ["Ga", 0.1667, 0.3333, 0.2218], ["Ga", 0.3333, 0.6667, 0.2218], ["Ga", 0.3333, 0.1667, 0.2218], ["Ga", 0.5, 0.5, 0.2218], ["Ga", 0.6667, 0.8333, 0.2218], ["Ga", 0.5, 0.0, 0.2218], ["Ga", 0.6667, 0.3333, 0.2218], ["Ga", 0.8333, 0.6667, 0.2218], ["Ga", 0.8333, 0.1667, 0.2218], ["N", 0.1667, 0.6667, 0.2354], ["N", 0.3333, 1.0, 0.2354], ["N", 0.1667, 0.1667, 0.2354], ["N", 0.3333, 0.5, 0.2354], ["N", 0.5, 0.8333, 0.2354], ["N", 0.5, 0.3333, 0.2354], ["N", 0.6667, 0.6667, 0.2354], ["N", 0.8333, 1.0, 0.2354], ["N", 0.6667, 0.1667, 0.2354], ["N", 0.8333, 0.5, 0.2354], ["N", 0.0, 0.8333, 0.2354], ["N", 1.0, 0.3333, 0.2354], ["H", 0.3333, 1.0, 0.2572], ["H", 0.1667, 0.1667, 0.2572], ["H", 0.3333, 0.5, 0.2572], ["H", 0.5, 0.8333, 0.2572], ["H", 0.6667, 0.6667, 0.2572], ["H", 0.6667, 0.1667, 0.2572], ["H", 0.8333, 0.5, 0.2572], ["H", 0.0, 0.8333, 0.2572], ["H", 1.0, 0.3333, 0.2572], ["N", 0.0446, 0.0732, 0.7706], ["N", 0.7349, 0.6589, 0.8354], ["Al", 0.6611, 0.184, 0.9497], ["O", 0.9803, 0.3643, 0.8423], ["Si", 0.682, 0.3357, 0.895], ["Al", 0.3785, 0.8333, 0.7721], ["O", 0.7501, 0.9872, 0.916], ["O", 0.9423, 0.1544, 0.687], ["O", 0.19, 0.8834, 0.874], ["O", 0.0465, 0.4457, 0.9616], ["Al", 0.1468, 0.839, 0.7058], ["Si", 0.6641, 0.8286, 0.9001], ["Si", 0.9225, 0.2819, 0.7018], ["O", 0.3555, 0.1464, 0.637], ["N", 0.5253, 0.502, 0.958], ["Si", 0.6166, 0.1575, 0.6924], ["O", 0.2388, 0.4994, 0.828], ["Si", 0.1144, 0.3827, 0.9401], ["Si", 0.8978, 0.2961, 0.769], ["Si", 0.3373, 0.5344, 0.7565], ["N", 0.333, 0.6542, 0.7793], ["Si", 0.6964, 0.5079, 0.9465], ["N", 0.4959, 0.045, 0.9617], ["Al", 0.2195, 0.2175, 0.7853], ["Al", 0.3664, 0.0774, 0.7944], ["Si", 0.6488, 0.0613, 0.7967], ["O", 0.9446, 0.8876, 0.8614], ["Si", 0.8972, 0.0837, 0.6566], ["N", 0.5603, 0.9894, 0.6846], ["N", 0.096, 0.2223, 0.8175], ["N", 0.6605, 0.3388, 0.6397], ["N", 0.7839, 0.5953, 0.7361], ["Si", 0.3472, 0.0379, 0.9492], ["Si", 0.5256, 0.6636, 0.9486], ["O", 0.2276, 0.3507, 0.9602], ["O", 0.1722, 0.7009, 0.6976], ["O", 0.9159, 0.2603, 0.736], ["O", 0.9457, 0.4635, 0.6401], ["Al", 0.3709, 0.2031, 0.8913], ["O", 0.4641, 0.9338, 0.8767], ["N", 0.6087, 0.4565, 0.793], ["O", 0.2155, 0.4946, 0.9169], ["O", 0.5982, 0.7909, 0.6375], ["Si", 0.5399, 0.8923, 0.8511], ["O", 0.6096, 0.11, 0.728], ["O", 0.8458, 0.9408, 0.8166], ["Si", 0.5655, 0.5249, 0.8228], ["Si", 0.6786, 0.3531, 0.7974], ["Al", 0.5946, 0.4934, 0.7523], ["O", 0.2393, 0.5339, 0.7304], ["O", 0.7593, 0.7648, 0.9128], ["O", 0.9292, 0.6417, 0.786], ["O", 0.0523, 0.43, 0.6936], ["O", 0.6892, 0.3675, 0.9637], ["Si", 0.8086, 0.6463, 0.7013], ["Al", 0.6539, 0.6681, 0.6517], ["N", 0.8276, 0.1456, 0.7892], ["Si", 0.8672, 0.0783, 0.9389], ["N", 0.6773, 0.6749, 0.6906], ["Si", 0.5163, 0.9262, 0.7181], ["O", 0.8147, 0.5311, 0.6806], ["N", 0.4892, 0.5669, 0.7395], ["N", 0.6665, 0.8509, 0.8645], ["Al", 0.2607, 0.2467, 0.8413], ["O", 0.4116, 0.7627, 0.8355], ["O", 0.5379, 0.2616, 0.8782], ["O", 0.0313, 0.9029, 0.9132], ["O", 0.2866, 0.3863, 0.7726], ["O", 0.6473, 0.792, 0.965], ["Si", 0.3623, 0.4548, 0.6612], ["N", 0.769, 0.0783, 0.6382], ["N", 0.5044, 0.4895, 0.6394], ["O", 0.5032, 0.2085, 0.6862], ["O", 0.7738, 0.4086, 0.8259], ["O", 0.2035, 0.9098, 0.9625], ["N", 0.7832, 0.2811, 0.6857], ["O", 0.6252, 0.0255, 0.8307], ["N", 0.7885, 0.373, 0.7672], ["O", 0.2641, 0.9689, 0.6822], ["Al", 0.6041, 0.2328, 0.751], ["O", 0.9202, 0.9708, 0.9546], ["O", 0.9874, 0.617, 0.8438], ["Si", 0.3169, 0.8936, 0.8933], ["O", 0.41, 0.5896, 0.6824], ["O", 0.1465, 0.881, 0.6352], ["N", 0.2728, 0.7701, 0.917], ["N", 0.3513, 0.19, 0.9615], ["O", 0.5649, 0.9317, 0.7761], ["O", 0.4365, 0.4056, 0.8427], ["O", 0.5085, 0.6231, 0.8109], ["Al", 0.3781, 0.2404, 0.7112], ["Si", 0.8071, 0.4097, 0.66], ["Si", 0.3287, 0.6638, 0.9216], ["N", 0.8362, 0.6711, 0.9562], ["Si", 0.9059, 0.4529, 0.8489], ["O", 0.7933, 0.136, 0.9627], ["O", 0.8292, 0.4085, 0.879], ["O", 0.1991, 0.1373, 0.7182], ["Si", 0.3109, 0.9834, 0.6496], ["N", 0.5726, 0.1738, 0.7909], ["O", 0.2206, 0.3914, 0.6417], ["Al", 0.5769, 0.9356, 0.6498], ["O", 0.3526, 0.0463, 0.9135], ["O", 0.3145, 0.9066, 0.7955], ["N", 0.8244, 0.7291, 0.6351], ["O", 0.0164, 0.5593, 0.7394], ["Si", 0.1404, 0.0371, 0.7464], ["O", 0.374, 0.3336, 0.6798], ["N", 0.4222, 0.9364, 0.6343], ["Si", 0.8889, 0.5593, 0.7562], ["Si", 0.5346, 0.6572, 0.7088], ["Si", 0.3697, 0.6352, 0.813], ["Si", 0.3667, 0.3345, 0.9467], ["Si", 0.0894, 0.3736, 0.8176], ["O", 0.9888, 0.0166, 0.6443], ["O", 0.9686, 0.7893, 0.6898], ["O", 0.0035, 0.2244, 0.929], ["Si", 0.0927, 0.957, 0.8787], ["O", 0.0384, 0.4023, 0.7866], ["O", 0.3703, 0.6451, 0.9595], ["O", 0.3046, 0.17, 0.8139], ["O", 0.685, 0.4652, 0.9141], ["O", 0.6952, 0.2269, 0.9156], ["Si", 0.1266, 0.563, 0.7155], ["N", 0.5029, 0.7061, 0.915], ["O", 0.291, 0.1156, 0.7646], ["Si", 0.7948, 0.8314, 0.8437], ["O", 0.1035, 0.8815, 0.7383], ["N", 0.2049, 0.1304, 0.873], ["O", 0.3724, 0.3322, 0.9136], ["O", 0.5651, 0.8125, 0.7183], ["Al", 0.8717, 0.6299, 0.8202], ["Si", 0.9473, 0.0823, 0.7978], ["Al", 0.9822, 0.8426, 0.6535], ["O", 0.3741, 0.8767, 0.7352], ["Si", 0.8956, 0.8213, 0.9333], ["Al", 0.4963, 0.3098, 0.6552], ["N", 0.5201, 0.3186, 0.7367]]}, "definitions": "The barrier for holes is the channel's valence edge less the insulator's, and that for electrons is the insulator's conduction edge less the channel's. By our own rule, the glass's valence edge passes over one filled level for every 20 anions, which in oxides usually puts it 0.2 to 0.7 eV under the highest, and with nitrogen can put it further. Its conduction edge passes over up to as many empty levels that are spread over fewer than ten atoms.", "run_times": ["r²SCAN and HSE06 on the channel's crystal (4 atoms): 11 s on 16 vCPUs (Intel Xeon).", "melt, quench and vibrations of the glass with PET-MAD, 6 runs (123 atoms): 1,750 to 4,519 s each on 4 vCPUs (AMD EPYC, Intel Xeon).", "r²SCAN relaxation of the glass in the DFT code, 6 runs (123 atoms): 92 to 178 s each on 16 vCPUs (AMD EPYC, Intel Xeon).", "levels of the glass in the DFT code, once with HSE06 and twice with dielectric-dependent PBE0, 6 runs (123 atoms): 161 to 270 s each on 16 vCPUs (AMD EPYC, Intel Xeon).", "melt and quench of the insulator on the channel with PET-MAD, 10 runs (306 atoms): 695 to 3,487 s each on 16 vCPUs (AMD EPYC, Intel Xeon).", "r²SCAN relaxation of the stack in the DFT code, 10 runs (396 atoms): 318 to 1,191 s each on 16 vCPUs (AMD EPYC, Intel Xeon)."]}